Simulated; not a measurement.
{"material": "Ni₃Sn₄", "family": "compounds of solder joints and wire bonds", "design": {"compound": "Ni3Sn4", "pad": "Ni", "solder": "Sn"}, "formula": "Ni3Sn4", "started_from": "a measured structure of the plain compound (Jeitschko and Jaberg, Acta Crystallographica B 38, 598, 1982; Crystallography Open Database 2106093)", "space_group_of_that_start": "C2/m", "method": "r²SCAN, at 0 K, with the cell and atoms relaxed and without spin–orbit coupling", "check_against_measurements": {"summary": "For plain compounds the change of volume passed its check against diffraction, where differences between two missed by 1.6 percentage points (root mean square, 106 crystals), or 2.1 for those of Fe and Co (19). Differences in the heat missed calorimetry's by 11 kJ for each mole of atoms on 44 crystals, and by 9 on 8 of Fe and Co. Young's modulus was compared with measurements on 15, one of them calculated in another structure, while Fe₃Al, tried later, gave no value. The energy above rivals is unchecked.", "properties": {"change of volume": {"bar": "met", "least_change_taken_as_resolved": "2.2 percentage points"}, "heat of reaction": {"bar": "missed, with an error in a change of 11 kJ for each mole of atoms, against a bar of 8 and 27 for predicting no change", "least_change_taken_as_resolved": "11.1 kJ/mol of atoms"}, "Young's modulus": {"bar": "missed, with an error in a ratio of a factor of 1.33, against a bar of 1.22 and 1.58 for predicting no change", "least_change_taken_as_resolved": "34%"}}}, "warnings": "The compound is in the lowest of the ordered structures that were tried, which isn't always the one that is known, and it may form only when hot or under pressure. Most measured compounds of Cu, Ni, Fe and Co give out more heat than is calculated, so a positive heat needn't mean that one doesn't form. The rivals are the elements and a list of binary compounds, calculated in the same way, with no solid solutions or ternary compounds. Phonons aren't tested.", "volume_change_on_forming_from_the_solid_elements_percent": -12.47, "heat_of_formation_kJ_per_mole_of_atoms": -23.64, "energy_above_its_rivals_kJ_per_mole_of_atoms": -1.08, "rivals_lowest_mixture_by_shares_of_the_atoms": {"Sn": 0.143, "NiSn": 0.857}, "largest_move_of_an_atom_on_relaxing_angstrom": 0.01, "largest_strain_of_the_cells_shape_percent": 0.2, "passes_the_test_of_stability": true, "test_of_stability": "On relaxing, no atom moves by over 0.6 Å and the cell's shape strains by at most 12%. The crystal also lies at most 5 kJ for each mole of atoms above its rivals, or, if the compound without additives already lies above its own rivals, at most 5 kJ more than that.", "volume_cubic_angstrom_per_atom": 17.732, "density_g_per_cm3": 8.708, "structure_before_relaxing": {"cell_angstrom": [[6.107, -2.03, 0.0], [6.107, 2.03, 0.0], [-1.3508, 0.0, 5.0412]], "symbols": ["Ni", "Ni", "Ni", "Sn", "Sn", "Sn", "Sn"], "fractional_positions": [[0.0, 0.0, 0.0], [0.2147, 0.2147, 0.3369], [0.7853, 0.7853, 0.6631], [0.1718, 0.1718, 0.8123], [0.8282, 0.8282, 0.1877], [0.4286, 0.4286, 0.6864], [0.5714, 0.5714, 0.3136]]}, "structure_after_relaxing": {"cell_angstrom": [[6.0897, -2.0284, -0.0056], [6.0897, 2.0284, -0.0056], [-1.3516, 0.0, 5.0256]], "symbols": ["Ni", "Ni", "Ni", "Sn", "Sn", "Sn", "Sn"], "fractional_positions": [[0.0, 0.0, 0.0], [0.21532, 0.21532, 0.33622], [0.78468, 0.78468, 0.66378], [0.17221, 0.17221, 0.81255], [0.82779, 0.82779, 0.18745], [0.42749, 0.42749, 0.68641], [0.57251, 0.57251, 0.31359]]}, "hill_moduli_GPa": {"young": 142.3, "bulk": 112.4, "shear": 55.2}, "elastic_constants_in_the_relaxed_structures_axes_GPa": [[201.3, 71.7, 70.5, -0.0, -27.4, -0.0], [71.7, 173.2, 87.5, -0.0, 7.7, -0.0], [70.5, 87.5, 185.3, -0.0, -8.7, -0.0], [-0.0, -0.0, -0.0, 68.2, 0.0, 9.6], [-27.4, 7.7, -8.7, 0.0, 56.7, 0.0], [-0.0, -0.0, -0.0, 9.6, 0.0, 51.5]], "elasticity": "Voigt order xx, yy, zz, yz, xz, xy, with engineering shears, from stresses under strains of about 1% with the atoms relaxed. The moduli are Hill's means for random grains.", "run_times": ["r²SCAN relaxation of the cell, 2 runs (7 atoms): 198 to 210 s each on 16 vCPUs (Intel Xeon).", "r²SCAN relaxation in a strained cell, 10 runs (7 atoms): 120 to 378 s each on 16 vCPUs (AMD EPYC, Intel Xeon).", "r²SCAN bands in the DFT code (7 atoms): 80 s on 16 vCPUs (Intel Xeon)."]}